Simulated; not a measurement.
{"formula": "InCr4S8", "space_group": "F-43m", "property": "orbital make-up of the electronic states", "method": {"name": "r²SCAN, with Löwdin's projections of the states", "program": "our DFT code", "known_error": "In our tests on 61 crystals, our DFT code and VASP agreed within 0.05 eV on a centre and 1 point on a share nine times in ten, but another choice of orbitals often changes a share by 10 to 60% of itself, and typically moves a centre by 0.1 eV, or by 0.3 for an early metal's d and 0.7 for a metal's p."}, "notes": ["Our DFT code projects the states on free atoms' orbitals, made orthogonal by Löwdin's method, and our own script averages over energy, so counts and shares are approximate.", "A shell's centre is the mean energy of the middle 80% of its filled states, over all its element's atoms, and its marks are the means around their 10% and 90% points. Its count includes its share of the bonds, so a formally empty shell has one too.", "Energies are from the Fermi level, and states are counted down to −17 eV. A shell may have gaps between its marks, so its centre is a mean and needn't be a level. Weight in a distant band can pull a mark far out, and the centre too.", "Densities of states are of both spins, and are converged to about 5%, except beside narrow peaks and in dips. Those at the Fermi level are averaged over about 0.1 eV, so beside a steep edge they take in its tail.", "The rest of the states lies in shells that aren't named, such as most elements' outer s, or in no orbital, as between the atoms. Most metals' empty p shells aren't projected on, so their neighbours' counts and shares take in part of that weight.", "These states are calculated without spin–orbit coupling, which would split In 5p.", "The remaining notes are on the crystal's structure and ground state.", "Without a U, r²SCAN can turn an insulating sulfide or selenide with moments into a metal, as r²SCAN did GaV₄S₈ in our tests, though most such metals had no gap in HSE06 either.", "r²SCAN can give a metal moments that are too large, or that the real one lacks, and can choose the wrong order."], "structure": {"cell": {"a": 10.071}, "sites": [["In", "4a", 0, 0, 0], ["Cr", "16e", 0.3827, 0.3827, 0.3827], ["S", "16e", 0.1397, 0.1397, 0.1397], ["S", "16e", 0.6165, 0.6165, 0.6165]], "relaxed_in": "r²SCAN", "starting_structure": "a calculated one, made by putting other elements into a structure from the Materials Project or the Crystallography Open Database and relaxing it with the learned potential PET-OMat"}, "values": {"filled_shells": {"In 5s": {"electrons_per_atom": 0.9, "centre_eV": -7.12, "lower_mark_eV": -13.5, "upper_mark_eV": -3.0}, "In 5p": {"electrons_per_atom": 1.5, "centre_eV": null, "lower_mark_eV": null, "upper_mark_eV": -1.6}, "Cr 3d": {"electrons_per_atom": 4.7, "centre_eV": -2.19, "lower_mark_eV": -5.3, "upper_mark_eV": -0.7}, "S 3p": {"electrons_per_atom": 4.6, "centre_eV": -2.92, "lower_mark_eV": -5.0, "upper_mark_eV": -1.0}}, "states_at_the_fermi_level_per_eV_per_atom": 0.76, "mean_states_per_eV_per_atom_in_ranges_from_the_fermi_level": {"−1.5 to 0 eV": 0.72, "−0.3 to 0 eV": 0.36, "0 to 0.3 eV": 0.26, "0 to 1.5 eV": 0.067}, "shares_at_the_fermi_level_percent": {"S 3p": 59, "Cr 3d": 38, "the rest": 4}, "states_at_the_fermi_level_per_eV_per_atom_of_its_element": {"In 5s": 0.002, "In 5p": 0.01, "Cr 3d": 0.93, "S 3p": 0.73}}, "ground_state": {"method": "r²SCAN", "program": "our DFT code", "energy_above_hull_meV_per_atom": 20, "magnetic_order": "ferromagnetic"}, "notes_on_the_results": {"notes": ["Part of In 5p lies far down, among the s bands, which pull its lower mark down to −13.3 eV, and can pull its centre too, which comes out at −6.61 eV, so neither is given as a value.", "Within 1.5 eV of the Fermi level the density of states, per eV and atom and averaged over about 0.1 eV, is highest (1.49) at −0.90 eV. It stays above half of that from −1.03 to −0.63 eV. Unaveraged, it is under 0.002, as in a gap or a very light band, from about +0.08 to +0.93 eV.", "The remaining notes are on the crystal's structure and ground state.", "The ground state's Fermi level lies less than 0.1 eV below a gap of about 0.8 eV, with 1 hole between them for every 13 atoms."]}, "run_times": {"this_property": ["Our DFT code, r²SCAN single point with density of states (13 atoms, 6×6×6 k-mesh, 12×12×12 k-mesh for the density of states, spin-polarised): 42 s on 16 vCPUs (AMD EPYC)."]}}